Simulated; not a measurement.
{"property": "segregation of a dopant, solute or vacancy to a planar fault", "host": "Cu", "host_structure": "fcc", "fault": "coherent twin boundary on (1 1 1)", "guest": "Ga on a site of Cu", "series": ["Guests on sites of Cu at the coherent twin boundary on (1 1 1) in fcc Cu"], "definition": "A segregation energy is that of the cell with the guest at a site, less that with it at the reference, 8.3 Å from the fault's middle. A negative one means that the fault binds the guest.", "method": "r²SCAN, with plane waves and PAW, in a fixed periodic cell of 192 sites, in which the faults lie 17 Å apart and the guest 8.8 Å from its images. The learned potential PET-MAD, which knows no charge, relaxed 15 starts, with the guest or its neighbours pushed off each site. r²SCAN relaxed every atom, from each ideal site, keeping each start's symmetry. The plane waves faded out smoothly about a cutoff of 450 eV, with Gaussian smearing of 0.2 eV, and energies are taken to zero width. It was relaxed on 4×4×1 k-points, and its energy is on 7×7×2. The DFT code's search for lower electronic states ran on each final structure, on the coarser mesh, and included magnetic ones. PBEsol and RPBE repeated the main sites as single points on r²SCAN's structures, at 360 and 360 eV. The structures were scaled by 0.997 for PBEsol and 1.027 for RPBE, which brings the pure host to that functional's own volume. There is no spin–orbit coupling, and no vibration or temperature. Neighbours are listed out to 3.08 Å, or to 1.22 times the nearest one's distance if that is more.", "known_errors": "No segregation energy has been checked directly. The changes that they imply in an intrinsic fault's energy missed their check against four measured alloys of Cu and Ag, with 5 to 10% of solute: all fell, as measured, but the median error was 75% (8 mJ/m²), and the three of Cu fell too far. Wider or longer cells, or denser k-meshes, moved the energies of ten substitutional solutes in nonmagnetic elemental metals by 0.005 eV (5%) on average, and at most by 0.02. Larger cells weren't tried in compounds. A search with three times the starts and no symmetry changed one of 13 cases drawn at random, none of them an interstitial, by over 0.01 eV. That was Ni in TiN, by 0.06, which can leave its site in several directions. A metal's expansion is an estimate, corrected by the finer mesh's stress and a guessed stiffness, and can differ by 0.05 Å from its relaxed structure's.", "segregation_energy_on_the_site_nearest_the_fault's_middle_eV": {"r2SCAN": -0.044, "PBEsol": -0.044, "RPBE": -0.035}, "agreement": "The methods agree on the sign. They span 0.009, or 22% of their mean size.", "sites": [{"height_ang": 0.0, "segregation_energy_eV": {"r2SCAN": -0.044, "PBEsol": -0.044, "RPBE": -0.035}, "r2SCAN": {"without_the_guest": {"stacking": "hexagonal", "neighbours_ang": "12 Cu at 2.530", "bader_charge_e": 0.0}, "neighbours_ang": "6 Cu at 2.545, 6 Cu at 2.553", "move_off_the_site_ang": 0.0, "bader_charge_e": 0.27, "segregation_on_the_coarser_mesh_eV": -0.037}}, {"height_ang": -2.07, "segregation_energy_eV": {"r2SCAN": -0.024, "PBEsol": -0.026, "RPBE": -0.018}, "r2SCAN": {"without_the_guest": {"stacking": "cubic", "neighbours_ang": "9 Cu at 2.528, 3 Cu at 2.532", "bader_charge_e": 0.0}, "neighbours_ang": "6 Cu at 2.545, 6 Cu at 2.554", "move_off_the_site_ang": 0.01, "bader_charge_e": 0.27, "segregation_on_the_coarser_mesh_eV": -0.016}}, {"height_ang": -4.13, "segregation_energy_eV": {"r2SCAN": -0.003}, "r2SCAN": {"without_the_guest": {"stacking": "cubic", "neighbours_ang": "12 Cu at 2.528", "bader_charge_e": 0.0}, "neighbours_ang": "6 Cu at 2.545, 6 Cu at 2.553", "move_off_the_site_ang": 0.0, "bader_charge_e": 0.27, "segregation_on_the_coarser_mesh_eV": -0.004}}, {"height_ang": -6.2, "segregation_energy_eV": {"r2SCAN": -0.001}, "r2SCAN": {"without_the_guest": {"stacking": "cubic", "neighbours_ang": "12 Cu at 2.528", "bader_charge_e": 0.0}, "neighbours_ang": "6 Cu at 2.545, 6 Cu at 2.554", "move_off_the_site_ang": 0.0, "bader_charge_e": 0.27, "segregation_on_the_coarser_mesh_eV": -0.005}}, {"height_ang": -8.26, "role": "the reference", "stands_at_eV": 0.0, "r2SCAN": {"without_the_guest": {"stacking": "cubic", "neighbours_ang": "12 Cu at 2.528", "bader_charge_e": 0.0}, "neighbours_ang": "6 Cu at 2.545, 6 Cu at 2.553", "move_off_the_site_ang": 0.0, "bader_charge_e": 0.27}}], "change_in_the_fault's_energy_for_each_percent_of_those_sites_mJ_per_m2": {"about": "It's an estimate for dilute guests spread at random, with no segregation. One part sums the energies on the 5 atomic planes of Cu nearest the fault, and is uncertain by about 0.7, from the reference alone. The other is from the fault's own stress, as each per cent changes the lattice by +0.085%, taken as alike along all axes.", "r2SCAN": -2.7, "its_parts": {"from_the_sites": -2.8, "from_the_lattice": 0.1}}, "relaxation_volume_at_the_reference_from_the_cell's_pressure_r2SCAN_ang3": 2.9, "clean_fault_r2SCAN": {"energy_mJ_per_m2": 24.3, "expansion_along_the_normal_ang": 0.01, "volume_for_each_site_ang3": 11.43}, "perfect_crystal_r2SCAN": {"space_group": "Fm-3m (225)", "unstrained_cell_to_which_the_indices_refer": {"a_ang": 3.576, "b_ang": 3.576, "c_ang": 3.576, "alpha": 90.0, "beta": 90.0, "gamma": 90.0}, "bulk_modulus_at_fixed_shape_and_sites_GPa": 162}, "structures_r2SCAN": {"about": "The atoms are those nearest the guest, in Å from it, with z along the fault's normal.", "cell_ang": [[7.585, -4.379, 0.0], [0.0, 8.759, 0.0], [0.0, 0.0, 33.043]], "at_a_height_of_0.0_ang": ["Ga 0.000 0.000 0.000", "Cu 1.271 2.205 0.000", "Cu 2.545 -0.001 0.000", "Cu -1.273 -2.203 0.000", "Cu 1.273 -2.203 0.000", "Cu -2.545 -0.001 0.000", "Cu -1.271 2.205 0.000", "Cu -1.274 0.735 -2.087", "Cu -1.274 0.735 2.087", "Cu 0.000 -1.471 -2.087", "Cu 0.000 -1.471 2.087", "Cu 1.274 0.735 -2.087", "Cu 1.274 0.735 2.087", "Cu -2.533 -1.462 -2.079", "Cu -2.533 -1.462 2.079", "Cu 2.533 -1.462 -2.079", "Cu 2.533 -1.462 2.079", "Cu 0.000 2.924 -2.079", "Cu 0.000 2.924 2.079", "Cu 3.790 2.188 0.000", "Cu 0.000 -4.376 0.000", "Cu -3.790 2.188 0.000", "Cu -2.531 2.922 -2.076", "Cu -2.531 2.922 2.076", "Cu 1.265 -3.653 -2.076", "Cu 1.265 -3.653 2.076", "Cu -1.264 -0.730 -4.145", "Cu -1.264 -0.730 4.145", "Cu 0.000 1.459 -4.145", "Cu 0.000 1.459 4.145"], "at_the_reference": ["Ga 0.000 0.000 0.000", "Cu 1.272 2.204 0.000", "Cu 2.545 0.000 0.000", "Cu -1.272 -2.204 0.000", "Cu 1.272 -2.204 0.000", "Cu -2.545 0.000 0.000", "Cu -1.272 2.204 0.000", "Cu 1.274 0.735 -2.087", "Cu -1.274 -0.735 2.087", "Cu 1.274 -0.735 2.087", "Cu 0.000 -1.471 -2.087", "Cu 0.000 1.471 2.087", "Cu -1.274 0.735 -2.087", "Cu 2.531 1.461 2.076", "Cu -2.531 -1.461 -2.076", "Cu 0.000 -2.923 2.076", "Cu 2.531 -1.461 -2.076", "Cu -2.531 1.461 2.076", "Cu 0.000 2.923 -2.076", "Cu 3.793 2.190 0.000", "Cu 0.000 4.379 0.000", "Cu 3.793 -2.190 0.000", "Cu 2.532 -2.921 2.071", "Cu 1.264 -3.653 -2.071", "Cu -1.264 3.653 2.071", "Cu -2.532 2.921 -2.071", "Cu 1.264 0.730 4.144", "Cu -1.264 -0.730 -4.144", "Cu 0.000 -1.459 4.144", "Cu 1.264 -0.730 -4.144"]}, "run_times": ["r²SCAN relaxation of the perfect crystal, in the DFT code (1 atoms): 12 s on 8 vCPUs (AMD EPYC).", "r²SCAN relaxation of a fault, with single points of it and of the perfect crystal, in the DFT code, in which at least one calculation stopped for want of memory (16 atoms): 551 s on 16 vCPUs (AMD EPYC).", "a search of a guest's sites and forms on the learned potential PET-MAD (192 atoms): 62 s on 16 vCPUs (Intel Xeon).", "r²SCAN runs of the wide cell without a guest, in the DFT code, 2 runs (192 atoms): 81 to 359 s each on 16 vCPUs (AMD EPYC).", "r²SCAN relaxation and single point of a guest at one site, in the DFT code, 5 runs (192 atoms): 1,334 to 2,005 s each on 16 vCPUs (AMD EPYC).", "PBEsol search for the perfect crystal's volume, in the DFT code (1 atoms): 4 s on 8 vCPUs (AMD EPYC).", "PBEsol single points on r²SCAN's structures, in the DFT code, 3 runs (192 atoms): 549 to 704 s each on 16 vCPUs (AMD EPYC).", "RPBE search for the perfect crystal's volume, in the DFT code (1 atoms): 6 s on 8 vCPUs (AMD EPYC).", "RPBE single points on r²SCAN's structures, in the DFT code, 3 runs (192 atoms): 555 to 605 s each on 16 vCPUs (AMD EPYC)."]}